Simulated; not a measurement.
{"formula": "Bi2Ru2O7", "space_group": "Fd-3m", "property": "Bader charges", "method": {"name": "r²SCAN, with Bader's analysis of the density", "program": "our DFT code", "known_error": "In our tests on over 100 crystals, our DFT code's and VASP's mean charges of an element differed by 0.01 e in the median, and by about 0.3 e at most, in perchlorates, where our DFT code's match a calculation with all the electrons."}, "notes": ["Sites are numbered by element in the order of the structure's list, and are given only where an element's atoms differ by 0.05 e or more.", "A Bader charge is not an oxidation state: in a salt it's usually smaller, and in an alloy it also counts how the atoms share the space.", "Our own script averages the atoms' charges, and gives any maximum of the density on a bond between two like atoms of a non-metal or metalloid to those atoms.", "Electrons between the atoms, as in an electride, count as an atom's unless the density has a maximum there.", "The values leave out spin–orbit coupling.", "The remaining notes are on the crystal's structure and ground state.", "Without a U, r²SCAN can turn an insulating oxide or halide with moments into a metal.", "The magnetic orders were compared without spin–orbit coupling, which is strong on Ru, and can change which is lowest.", "r²SCAN can give a metal moments that are too large, or that the real one lacks, and can choose the wrong order."], "caution": "The crystal's structure or ground state is in some doubt; see the notes after the results.", "values": {"mean_charges_e": {"Bi": 2.0, "Ru": 1.86, "O": -1.1}, "charges_of_unlike_sites_e": {"O1": -1.3, "O2": -1.07}, "mean_basin_volumes_Å3": {"Bi": 16.6, "Ru": 11.1, "O": 11.8}}, "structure": {"origin_choice": 2, "cell": {"a": 10.333}, "sites": [["Bi", "16c", 0, 0, 0], ["Ru", "16d", 0.5, 0.5, 0.5], ["O", "8a", 0.125, 0.125, 0.125], ["O", "48f", 0.4221, 0.125, 0.125]], "relaxed_in": "r²SCAN", "starting_structure": "a calculated one from the Materials Project"}, "ground_state": {"method": "r²SCAN", "program": "our DFT code", "energy_above_hull_meV_per_atom": 8, "magnetic_order": "antiferromagnetic"}, "notes_on_the_results": {"notes": ["The remaining notes are on the crystal's structure and ground state.", "Two compounds that might be among its lowest competing phases, Bi₁₅Ru₁₆O₅₅ (from the Materials Project, space group Cm, with 172 atoms in its primitive cell) and Bi₁₆Ru₁₆O₅₅ (from the Materials Project, space group R-3m, with 174 atoms in its primitive cell), went uncalculated, so the energy above the hull may be too low.", "In its magnetic order, a distortion shifts atoms by up to 0.01 Å, which is averaged out in the structure that is given."]}, "run_times": {"this_property": ["Our DFT code, r²SCAN single point with Bader charges (22 atoms, 432 k-points, spin-polarised): 74 s on 16 vCPUs (AMD EPYC)."]}}